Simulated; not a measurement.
{"formula": "BiInO3", "space_group": "Pna2_1", "property": "point defect", "of": {"defect": "In on Bi's site"}, "method": {"name": "r²SCAN supercell at one k-point, searched from several starting structures in PBEsol, relaxed in VASP, given its energies by single points in our DFT code, corrected for its size, and set against HSE06's band edges", "program": "VASP 6.6.1 for the supercells' structures, with our DFT code for their energies, our DFT code for the band edges and the permittivity, and pydefect 0.10.1 for the correction", "known_error": "This sort of defect wasn't checked systematically, but donors' levels deeper than 0.1 eV were 0.4 eV from measured ones on average, and anion vacancies' 0.6 eV; formation energies were 0.5 eV off for Schottky and Frenkel pairs, nearly all in halides, and a like calculation of neutral oxygen vacancies was 0.8 eV off. All those tests but the oxygen vacancies' had VASP's energies for the supercells, and not our DFT code's. The cells weren't relaxed again in our DFT code, which would usually change the energies only slightly. A capture's relaxation and emission peak are more sensitive to that."}, "notes": ["Charges from 0 to −2 were calculated, in a supercell of 80 atoms whose images lie 11.2 Å apart. There, at one mean-value k-point, away from Γ, VASP relaxed seven defect structures with PBEsol, and then, with r²SCAN, the best at each charge that the defect held. A relaxation stops, often at its first step in the second functional, once it is predicted to gain under 4 meV more in the first or 8 meV in the second, and that gain is counted. One that runs out of steps may have up to 50 meV left. The size correction (after Kumagai and Oba) uses a static permittivity of 18 to 79 by axis.", "Only the nearest neighbours are listed, so longer bonds may be left out. In such a compound of Bi, HSE06's gap may be too wide as well as too narrow, and the levels' depths err with it. The edges' error also passes into the formation energies of charged states, and of those with a shallow or localised carrier.", "The remaining notes are on the crystal's structure and ground state.", "With spin–orbit coupling a gap in r²SCAN is usually too narrow, so it needn't be nearer the real one than the gap without."], "structure": {"cell": {"a": 5.965, "b": 5.624, "c": 8.436}, "sites": [["Bi", "4a", 0.062, 0.0049, 0], ["In", "4a", 0.0023, 0.5023, 0.2208], ["O", "4a", 0.0457, 0.611, 0.4619], ["O", "4a", 0.1671, 0.163, 0.2254], ["O", "4a", 0.2045, 0.197, 0.6427]], "relaxed_in": "r²SCAN", "starting_structure": "a calculated one from the Materials Project"}, "values": {"host_band_gap_eV": 4.18, "stable_charges": [0, -2], "further_charges_may_be_stable": true, "transition_levels": [{"charges": "0/-2", "above_valence_band_eV": 3.14, "below_conduction_band_eV": 1.03}], "formation_energy_with_fermi_level_at_valence_band_top_eV": {"0": 0.8, "-1": 4.11, "-2": 7.09}, "formation_energy_with_fermi_level_in_mid_gap_eV": 0.8, "growth_for_these_energies": {"favours_the_defect": "most", "chemical_potentials_from_elements_at_0_K_eV": {"In": -1.42, "Bi": 0.0}, "in_equilibrium_with": ["the phases into which the crystal would decompose, in its place", "solid In₂O₃ from the Materials Project"]}, "capture_of_a_carrier": {"charge_before": -2, "captures": "hole", "zero_phonon_line_eV": 2.98, "relaxation_energy_eV": 1.02, "mean_phonon_energy_meV": 42, "huang_rhys_factor": 24.5, "classical_barrier_to_nonradiative_capture_eV": 0.94, "emission_peak_if_radiative_eV": 1.96, "emission_width_at_300_K_eV": 0.6}}, "ground_state": {"method": "r²SCAN", "program": "our DFT code", "energy_above_hull_meV_per_atom": 29, "magnetic_order": "none"}, "notes_on_the_results": {"notes": ["Aligned by the mean electrostatic potential, HSE06's valence-band top lies 0.54 eV below r²SCAN's, and its conduction-band bottom 0.18 eV above r²SCAN's, whose gap is 3.45 eV with the supercell's settings. These values leave out spin–orbit coupling, which narrows the ground state's gap by 0.41 eV. Unless it is said below, a deep level stays put while those edges move, so its depth changes by that edge's shift.", "The formation energies and levels are from single points in our DFT code with r²SCAN, at the same k-point, on the structures that VASP relaxed: the perfect cell's and the defect's at charges of 0, −1 and −2, and also as the trapped hole distorts it. The elements' energies are our DFT code's too, as the chemical potentials are. The structures, the spins, the orbitals that decide which states count and the relaxation that follows a capture are VASP's. So are r²SCAN's own gap and band edges above, and the energy by which the perfect crystal traps a carrier, which therefore compares only roughly with the energies here.", "The level (0/−2) takes more than one electron at once (negative U), and there the charge −1 lies 0.16 eV higher.", "At a charge of −2, it has 5 O at 2.32 to 2.79 Å, where Bi had 6 O at 2.19 to 2.85 Å (of which 1 O is now 3.14 Å away). At a charge of 0, it has 6 O at 2.16 to 2.49 Å, where Bi had 5 O at 2.19 to 2.53 Å.", "These energies put the crystal 29 meV per atom above its competing phases of other formulas, which is within the functional's error, so it is taken as level with them, which narrows the chemical potentials' range or fixes them.", "At a charge of −2 the defect can capture a hole from the valence-band top, which frees 2.98 eV. The atoms then move, by 4.9 amu^½ Å in mass-weighted distance, and give 1.02 eV to phonons, so the emission peaks at 1.96 eV. Of that relaxation, 0.28 eV is the correction for the cell's size, mostly for the ions' polarisation beyond it. The motion and its forces are only those within the cell. By the forces that set off that motion, the phonons' mean energy is 42 meV, and so the Huang–Rhys factor is 25. That makes the band 0.49 eV wide at half its height in the cold, and 0.60 eV at 300 K. The two states' parabolas cross 0.94 eV up, which is the classical barrier to capture without light. Any error in HSE06's gap passes into these energies. This capture is at the level (−1/−2), 2.98 eV above the valence-band top and 1.19 eV below the conduction-band bottom. That isn't among the levels above, since the state at a charge of −1 misses being stable by 0.16 eV where it comes nearest. In that state, with one unpaired electron and 43% of the atoms' spin on one In, it has 5 O at 2.26 to 2.60 Å, where Bi had 5 O at 2.19 to 2.53 Å. Stiff modes rule the phonons' mean energy, so the Huang–Rhys factor is a lower bound. The hole is taken from its band's edge, though by this method it first traps itself in this crystal, by 0.46 eV, which would lower the zero-phonon line by as much. In our tests in GaN, this method's emission peaks were 0.15 to 0.9 eV too low.", "No run was made at a positive charge, since the search stops where PBEsol shows no level of the defect's own for more holes, so such a state isn't ruled out.", "O₂ is taken as no richer than at 1000 K and 1 bar, and all else is at 0 K. With the Fermi level less than 0.63 eV below the conduction-band bottom its energy is below zero, so it would form until it had pushed the Fermi level back.", "The remaining notes are on the crystal's structure and ground state.", "Without spin–orbit coupling, a wide gap in r²SCAN of an oxide of Bi is typically within about 10% of the measured edge of absorption."]}, "run_times": {"this_property": ["Our DFT code, r²SCAN single point, 6 runs: from 16 s (20 atoms, 36 k-points) to 91 s (80 atoms, 1 k-point, spin-polarised, charged cell) on 4 vCPUs, summing to 4.8 min.", "Our DFT code, HSE06 single point with band energies (20 atoms, 24 k-points, bands at 7 k-points): 2.0 min on 16 vCPUs (AMD EPYC).", "Our DFT code, r²SCAN single point with band energies, 2 runs (20 atoms, 64 k-points): 19 s (bands at 4 k-points) and 28 s (bands at 14 k-points) on 4 vCPUs.", "Our DFT code, r²SCAN DFPT Γ-point phonons, permittivity and Born charges with their ground state (20 atoms, 36 k-points, further k-points of its own for the field's response): 62 s on 16 vCPUs (AMD EPYC).", "pydefect, finite-size charge corrections, 18 runs: 2 to 5 s each on 4 vCPUs (AMD EPYC), summing to 47 s.", "Its runs, timed or not, include those on the perfect crystal, and any on an element, but not those behind its hull of competing phases."]}}